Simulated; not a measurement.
{"formula": "YAu2GaAl", "space_group": "P4/nmm", "property": "electric field gradients and quadrupole couplings", "method": {"name": "r²SCAN", "program": "dft", "known_error": "These runs use's own PAW data, which differ from the ground state's."}, "notes": ["The gradients are for atoms at rest. Vzz is the tensor's principal value of largest size. A coupling is the size of eQVzz/h, for the isotope's tabulated quadrupole moment Q (Stone, IAEA, INDC(NDS)-0833, 2021). A site's number counts its element's sites in the structure's order.", "Spin–orbit coupling is left out, which can move the gradients at and beside Au. In our tests it moved some heavy elements' by next to nothing, and Bi's in Bi₂Se₃ by over half."], "caution": "Some of these results are doubtful; see the notes after them.", "structure": {"origin_choice": 2, "cell": {"a": 4.317, "c": 10.471}, "sites": [["Y", "2c", 0.25, 0.25, 0.2516], ["Au", "2a", 0.75, 0.25, 0], ["Au", "2c", 0.25, 0.25, 0.6367], ["Ga", "2b", 0.75, 0.25, 0.5], ["Al", "2c", 0.25, 0.25, 0.8699]], "relaxed_in": "r²SCAN", "starting_structure": "a calculated one from the Open Quantum Materials Database"}, "values": {"sites": {"Y": {"Vzz_1e21_V_per_m2": 3.48, "asymmetry": 0.0}, "Au1": {"Vzz_1e21_V_per_m2": -10.5, "asymmetry": 0.0, "Vzz_axis": "along c", "isotope": "197Au", "quadrupole_coupling_size_MHz": 139, "highest_NQR_line_MHz": 69.5}, "Au2": {"Vzz_1e21_V_per_m2": 3.87, "asymmetry": 0.0, "Vzz_axis": "along c (towards a neighbouring Al)", "isotope": "197Au", "quadrupole_coupling_size_MHz": 51.1, "highest_NQR_line_MHz": 25.6}, "Ga": {"Vzz_1e21_V_per_m2": -2.94, "asymmetry": 0.0, "isotope": "69Ga", "quadrupole_coupling_size_MHz": 12.1, "highest_NQR_line_MHz": 6.07}, "Al": {"Vzz_1e21_V_per_m2": -0.31, "asymmetry": 0.0, "isotope": "27Al", "quadrupole_coupling_size_MHz": 1.09, "highest_NQR_line_MHz": 0.328}}}, "ground_state": {"method": "r²SCAN", "program": "dft", "energy_above_hull_meV_per_atom": 15, "magnetic_order": "none"}, "notes_on_the_results": {"notes": ["At Au1, a coarser mesh of k-points changes the gradient by 8%.", "At Au2, a coarser mesh of k-points changes the gradient by 6%.", "By Löwdin's projections in the DFT code, Au1's d orbitals hold 9.60 electrons, and dxy + dx²−y² − (dxz + dyz)/2 − dz² is +0.02, with z along the axis of Vzz; Au2's d orbitals hold 9.53 electrons, and dxy + dx²−y² − (dxz + dyz)/2 − dz² is 0.00, with z along the axis of Vzz. These counts move charge from anions to cations, so they compare only between sites with like neighbours, and to about 0.03 electron. A positive imbalance makes Vzz more positive, but uneven p orbitals, which aren't counted, often outweigh it.", "The gradient at Au1 and Au2 is less sure than the known error says. Those of linear gold(I) were 11 to 38% too small, and those of square-planar gold(III) up to 1.9 mm/s off, most of all where the measured one is near zero.", "At Y, Ga and Al, a coarser mesh of k-points may change the gradient by up to a quarter, or by 0.04 × 10²¹ V/m² where it is small.", "The remaining notes are on the crystal's structure and ground state.", "The crystal lies 15 meV per atom above another structure of this formula, one from OQMD in space group P4/nmm too but with its atoms arranged differently."]}, "run_times": {"this_property": ["r²SCAN single point with electric field gradients (10 atoms, 2,000 k-points): 3.0 min on 4 vCPUs (Intel Xeon).", "r²SCAN single point with electric field gradients on a coarser k-mesh as a check (10 atoms, 968 k-points): 76 s on 4 vCPUs (Intel Xeon).", "r²SCAN single point (10 atoms, 432 k-points): 22 s on 4 vCPUs (AMD EPYC).", "Together these used 19 vCPU-minutes."]}}